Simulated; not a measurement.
{"formula": "Rb4LiCd3F12", "space_group": "Im-3m", "property": "band gap", "method": {"name": "HSE06, without phonons or spin–orbit coupling", "program": "dft", "known_error": "In our tests HSE06 and r²SCAN disagreed on which magnets are half-metals, as on Co₂MnSi and Co₂FeSi, and we have no test of one spin's gap against measurement."}, "notes": ["HSE06 exaggerates a metal's splitting of the spins, and can make a half-metal of one that really has no such gap, or no moments.", "The calculation keeps the crystal's symmetry, so it could miss a gap that needs orbitals or charges to order, or atoms to pair.", "The remaining notes are on the crystal's structure and ground state.", "Without a U, r²SCAN can turn an insulating oxide or halide with moments into a metal.", "r²SCAN can give a metal moments that are too large, or that the real one lacks, and can choose the wrong order."], "caution": "The crystal's structure or ground state is in some doubt; see the notes after the results.", "values": {"band_gap_eV": 0.0, "gap_of_one_spin_eV": 6.37}, "structure": {"cell": {"a": 8.657}, "sites": [["Rb", "8c", 0.25, 0.25, 0.25], ["Li", "2a", 0, 0, 0], ["Cd", "6b", 0, 0.5, 0.5], ["F", "12d", 0.25, 0, 0.5], ["F", "12e", 0.2496, 0, 0]], "relaxed_in": "r²SCAN", "starting_structure": "a calculated one from the Alexandria database"}, "ground_state": {"method": "r²SCAN", "program": "dft", "energy_above_hull_meV_per_atom": 14, "band_gap_eV": 0.0, "magnetic_order": "ferromagnetic"}, "notes_on_the_results": {"notes": ["It is a half-metal in HSE06: the majority spin has a gap of 6.37 eV, with the Fermi level about 0.4 eV above the gap's lower edge.", "In r²SCAN it is a half-metal too.", "The remaining notes are on the crystal's structure and ground state.", "The ground state's Fermi level lies about 0.2 eV below a gap of about 4.8 eV, with 1 hole between them for every 20 atoms. A functional without exact exchange, or a high symmetry, can spread out a carrier that the real crystal traps."]}, "run_times": {"this_property": ["HSE06 single point with band energies (20 atoms, 4×4×4 k-mesh, bands at 2 k-points, spin-polarised): 2.7 min on 16 vCPUs (Intel Xeon)."]}}